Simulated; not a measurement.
{"material": "Pnma TiSi(110) on Pm-3m Pd₃Sn(100)", "family": "joints between two conductors", "design": {"substrate": "Pd3Sn", "film": "TiSi", "fit": 1}, "method": "One abrupt interface between two stoichiometric slabs in vacuum, at 0 K, with the film strained to the substrate. Indices are on the axes of each space group's standard setting. Each crystal was relaxed beforehand in r²SCAN+rVV10 in VASP. The learned potential PET-MAD ranked its faces and endings, and with D3 chose the arrangement, and but for magnetic metals and some other magnets set the film's thinning and inner displacements and each slab's far face, which DFT holds as they are. r²SCAN+rVV10 in our DFT code (PAW, 480 eV, dipole correction) relaxed up to 6 Å on each side of the interface, and the same atoms of each slab alone, for up to three pairs of endings. The values are those of the pair with the highest work of separation less the cost of its two cuts, which is the potential's less what the bare slabs gain in DFT.", "check_against_measurements": {"summary": "The works were compared with published values for 30 pairs. The 6 pairs of solid elements, whose values rest on estimated surface energies, were 0.27 J/m² off (root mean square), but the 24 of a metal on a carbide, nitride or boride, mostly measured as liquid drops and then raised by 28% (the median by which the solid metals' calculated surface energies exceed their liquids' measured surface tensions), were 1.3 J/m² too high on average, and their differences hardly beat predicting none (1.15 against 1.26 J/m²). The work functions of 41 faces, nearly all of elements, were 0.31 eV off, and 0.11 eV too low on average. Works between other compounds, and the distance, are unchecked. About a fifth of the library was added after this comparison: most of its magnets, ordered alloys and semimetals, every crystal of over 24 atoms, and those with Pr, Nd or a noble gas.", "properties": {"work of separation": {"bar": "missed, with an error in a change of 1.18 J/m², against a bar of 0.45 and 1.44 for predicting no change", "least_change_taken_as_resolved": "1.45 J/m²"}, "contact potential": {"bar": "missed, with an error in a change of 0.41 eV, against a bar of 0.30 and 0.82 for predicting no change", "least_change_taken_as_resolved": "0.45 eV"}}}, "warnings": ["Nothing tests how far the two crystals would react in time, or whether this interface could be grown. Other faces, endings or oxygen contents can give very different values."], "caution": "Some of these results are doubtful; see the notes after them.", "substrate": {"formula": "Pd3Sn", "space_group": "Pm-3m", "lattice_lengths_A": [3.993, 3.993, 3.993], "face": "(100)", "cells_in_the_ending": 1, "outer_planes_before_relaxing": "Pd₂, PdSn at 2.0 Å", "on_the_relaxed_bare_face": "each element's outermost atom lies at a depth of 0.0 Å for Pd and 1.8 Å for Sn", "bare_work_function_eV": 5.0}, "film": {"formula": "TiSi", "space_group": "Pnma", "lattice_lengths_A": [6.5, 3.627, 4.988], "face": "(110)", "cells_in_the_ending": 1, "outer_planes_before_relaxing": "Ti, Si₂ at 0.6 Å, Ti at 1.1 Å, Ti at 1.6 Å", "on_the_relaxed_bare_face": "each element's outermost atom lies at a depth of 0.0 Å for Ti and 0.1 Å for Si", "note": "The lattice lengths are the unstrained crystal's, and the bare levels the strained film's.", "bare_work_function_eV": 4.08}, "fit": "3 cells of TiSi(110) on 7 of Pd₃Sn(100), with [1-11] along [012], in 111.6 Å² and 180 atoms; the film is strained by +4.9% and −4.5% in the plane and +0.4% along its normal", "values": {"work_of_separation_J_per_m2": 3.49, "shortest_distance_across_A": 2.26, "contact_potential_eV": -0.92}, "standard_errors": {"work_of_separation_J_per_m2": 0.01, "contact_potential_eV": 0.15, "shortest_distance_across_A": 0.01}, "definitions": {"work_of_separation_J_per_m2": "The energy to part the interface into two relaxed slabs, with the film still strained.", "shortest_distance_across_A": "The shortest distance between an atom of the substrate and one of the film.", "contact_potential_eV": "The film's work function less the substrate's, on the bare faces that join.", "standard_errors": "Rough allowances for tied endings, a field in a slab, charge in r²SCAN's bands or a semimetal's gap on the k-mesh. They aren't statistical, and leave out the method's own error."}, "search": ["the learned potential PET-MAD, with D3's dispersion, relaxed 32 placings of 4 pairs of endings, and has a work of separation of 3.85 J/m² for this one", "Pd₃Sn ends, before relaxing and in one cell of its face, in Pd₂, PdSn at 2.0 Å", "TiSi ends, before relaxing and in one cell of its face, in Ti, Si₂ at 0.6 Å, Ti at 1.1 Å, Ti at 1.6 Å"], "other_endings": ["in the same DFT with TiSi ending in Si, Ti at 0.4 Å, Ti at 0.9 Å, Si₂ at 1.4 Å (the cut goes through a plane of Si₂, and leaves it partly filled, with Si), which ranks 0.01 J/m² behind: contact potential −0.63 eV and work of separation 3.51 J/m², with a bare work function of 4.38 eV for TiSi and Si–Pd nearest across (its joined cell's furthest atom, of Pd, moved 2.54 Å; less sure, for a rearranged joined cell)", "in the same DFT with Pd₃Sn ending in PdSn, Pd₂ at 2.0 Å, which ranks 1.28 J/m² behind: contact potential −0.04 eV and work of separation 2.18 J/m², with a bare work function of 4.12 eV for Pd₃Sn and Si–Pd nearest across (its joined cell's furthest atom, of Sn, moved 0.57 Å)", "another pair of endings ties with the first, in this ranking or in the potential's alone, so its values could have come first"], "bonding": "shortest distance across 2.26 Å (Si–Pd, the film's atom first); contacts within 1.17 times their covalent radii and 0.7 Å of both atoms' shortest: Si–Pd 19.7 per nm² at 2.26–2.87 Å, Ti–Pd 17.0 per nm² at 2.41–3.07 Å", "structure": {"cell_A": [[3.993, 7.986, 0.0], [-11.979, 3.993, 0.0], [0.0, 0.0, 38.4]], "symbols": "Pd Sn Pd Pd Pd Sn Pd Pd Pd Sn Pd Pd Pd Sn Pd Pd Pd Sn Pd Pd Pd Sn Pd Pd Pd Sn Pd Pd Pd Sn Pd Pd Pd Sn Pd Pd Pd Sn Pd Pd Pd Sn Pd Pd Pd Sn Pd Pd Pd Sn Pd Pd Pd Sn Pd Pd Pd Sn Pd Pd Pd Sn Pd Pd Pd Sn Pd Pd Pd Sn Pd Pd Pd Sn Pd Pd Pd Sn Pd Pd Pd Sn Pd Pd Ti Si Si Ti Ti Si Si Ti Ti Si Si Ti Ti Si Si Ti Ti Si Si Ti Ti Si Si Ti Ti Si Si Ti Ti Si Si Ti Ti Si Si Ti Ti Si Si Ti Ti Si Si Ti Ti Si Si Ti Ti Si Si Ti Ti Si Si Ti Ti Si Si Ti Ti Si Si Ti Ti Si Si Ti Ti Si Si Ti Ti Si Si Ti Ti Si Si Ti Ti Si Si Ti Ti Si Si Ti Ti Si Si Ti Ti Si Si Ti", "substrate_atoms": 84, "positions_from_the_learned_potential_A": [[-5.99, 5.99, 7.6], [-7.99, 3.99, 7.63], [-7.99, 5.99, 9.56], [-5.99, 3.99, 9.56], [-5.99, 5.99, 11.55], [-7.99, 3.99, 11.58], [-7.99, 5.98, 13.56], [-5.99, 4.03, 13.47], [-5.99, 5.9, 15.57], [-8.05, 4.0, 15.57], [-7.8, 5.83, 17.6], [-5.61, 4.26, 18.72], [-5.99, 9.98, 7.6], [-7.99, 7.99, 7.63], [-7.99, 9.98, 9.56], [-5.99, 7.99, 9.56], [-5.99, 9.98, 11.55], [-7.99, 7.99, 11.58], [-8.0, 9.97, 13.54], [-6.01, 7.97, 13.51], [-6.06, 9.95, 15.54], [-7.87, 7.95, 15.56], [-8.1, 10.02, 17.56], [-6.19, 7.95, 18.26], [-2.0, 5.99, 7.6], [-3.99, 3.99, 7.63], [-3.99, 5.99, 9.56], [-2.0, 3.99, 9.56], [-2.0, 5.99, 11.55], [-3.99, 3.99, 11.58], [-3.99, 5.98, 13.53], [-2.0, 3.95, 13.52], [-1.97, 5.89, 15.42], [-3.97, 4.0, 15.62], [-3.87, 6.1, 17.39], [-1.98, 4.03, 17.57], [-5.99, 2.0, 7.6], [-3.99, 7.99, 7.63], [-3.99, 9.98, 9.56], [-2.0, 7.99, 9.56], [-2.0, 9.98, 11.55], [-3.99, 7.99, 11.58], [-3.99, 9.99, 13.59], [-1.99, 8.03, 13.63], [-6.02, 2.36, 15.62], [-4.13, 7.95, 15.42], [-4.21, 9.77, 17.49], [-1.98, 8.14, 17.0], [-9.98, 5.99, 7.6], [-0.0, 0.0, 7.63], [-0.0, 2.0, 9.56], [-9.98, 3.99, 9.56], [-9.99, 5.99, 11.55], [3.99, 7.99, 11.58], [0.01, 1.99, 13.57], [-9.99, 3.99, 13.55], [-9.95, 6.0, 15.54], [3.91, 7.94, 15.5], [-0.01, 1.94, 17.48], [-10.12, 4.02, 17.51], [2.0, 5.99, 7.6], [-0.0, 3.99, 7.63], [-0.0, 5.99, 9.56], [2.0, 3.99, 9.56], [1.99, 5.99, 11.55], [-0.0, 3.99, 11.58], [0.01, 6.0, 13.52], [-9.97, 7.99, 13.55], [2.0, 6.0, 15.53], [0.03, 3.97, 15.51], [-0.08, 6.0, 17.39], [-9.83, 7.99, 17.47], [-2.0, 2.0, 7.6], [-0.0, 7.99, 7.63], [-3.99, 2.0, 9.56], [2.0, 7.99, 9.56], [-2.0, 2.0, 11.55], [-0.0, 7.99, 11.58], [-4.02, 2.02, 13.61], [2.0, 8.0, 13.51], [-2.02, 1.97, 15.6], [0.16, 8.03, 15.53], [-4.0, 2.04, 17.77], [1.98, 8.0, 18.11], [-1.98, 0.84, 30.8], [-4.13, 2.28, 30.7], [-2.45, 6.0, 30.48], [-1.92, 3.58, 29.78], [0.05, 6.26, 29.44], [-2.03, 7.85, 29.15], [2.18, 7.54, 28.73], [0.17, 9.02, 28.33], [-0.52, 1.63, 27.89], [-2.53, 3.08, 27.42], [-0.99, 6.83, 27.2], [-3.08, 8.44, 26.74], [1.5, 7.1, 26.31], [-0.59, 8.72, 25.87], [-0.36, 0.46, 25.61], [-2.36, 1.94, 25.18], [-1.71, 6.51, 24.73], [-3.71, 7.97, 24.32], [0.54, 7.71, 24.07], [-1.56, 9.33, 23.62], [3.0, 7.98, 23.13], [-3.05, 1.6, 22.73], [-1.56, 5.34, 22.49], [-3.55, 6.83, 22.0], [-0.3, 7.42, 21.75], [-2.22, 8.95, 21.17], [1.9, 8.51, 20.75], [-4.09, 2.22, 20.52], [-2.24, 4.78, 20.12], [-1.8, 2.3, 19.21], [0.4, 6.69, 19.48], [-2.05, 7.36, 19.27], [-4.64, 4.83, 30.8], [-6.8, 6.28, 30.7], [-5.11, 9.99, 30.48], [-4.58, 7.58, 29.78], [-6.6, 2.27, 29.44], [-8.69, 3.86, 29.15], [-4.47, 3.55, 28.73], [-6.49, 5.03, 28.33], [-3.18, 5.63, 27.89], [-5.19, 7.07, 27.42], [-7.64, 2.84, 27.2], [-9.73, 4.45, 26.74], [-5.15, 3.11, 26.31], [-7.24, 4.73, 25.87], [-3.02, 4.45, 25.61], [-5.02, 5.93, 25.18], [-4.37, 10.5, 24.73], [-10.39, 3.97, 24.28], [-6.16, 3.72, 24.03], [-8.27, 5.33, 23.6], [-3.67, 3.98, 23.2], [-5.78, 5.63, 22.73], [-4.17, 9.37, 22.51], [-6.19, 10.79, 21.92], [-6.88, 3.41, 21.58], [-8.96, 4.94, 21.18], [-4.68, 4.61, 20.92], [-6.86, 6.15, 20.47], [-4.63, 8.94, 20.14], [-4.46, 6.49, 19.54], [-2.29, 9.94, 18.95], [-8.32, 3.73, 19.16], [-7.3, 8.83, 30.8], [2.52, 6.28, 30.7], [0.21, 2.0, 30.48], [-7.25, 11.57, 29.78], [-9.27, 6.26, 29.44], [0.63, 3.86, 29.15], [-7.13, 7.54, 28.73], [-9.15, 9.02, 28.33], [-5.84, 9.62, 27.89], [-7.85, 11.07, 27.42], [-10.31, 6.83, 27.2], [-0.41, 4.45, 26.74], [-7.81, 7.1, 26.31], [2.07, 4.73, 25.87], [-5.68, 8.44, 25.61], [-7.69, 9.93, 25.18], [0.96, 2.51, 24.73], [-1.06, 3.96, 24.29], [-8.81, 7.71, 24.01], [1.07, 5.33, 23.62], [-6.31, 8.01, 23.14], [-8.38, 9.59, 22.69], [-10.91, 5.37, 22.44], [-0.94, 2.82, 21.85], [-9.57, 7.42, 21.55], [0.43, 4.99, 21.2], [-7.3, 8.57, 20.72], [2.71, 6.16, 20.38], [-11.54, 4.81, 20.04], [-6.66, 10.41, 19.32], [-9.52, 6.21, 19.14], [0.36, 3.82, 19.1]], "relaxed_positions_A": [[-5.99, 5.99, 7.6], [-7.99, 3.99, 7.63], [-7.99, 5.99, 9.56], [-5.99, 3.99, 9.56], [-5.99, 5.99, 11.55], [-7.99, 3.99, 11.58], [-7.99, 5.98, 13.55], [-5.99, 4.03, 13.46], [-6.01, 5.89, 15.55], [-8.04, 4.0, 15.57], [-7.82, 5.82, 17.63], [-5.64, 4.24, 18.76], [-5.99, 9.98, 7.6], [-7.99, 7.99, 7.63], [-7.99, 9.98, 9.56], [-5.99, 7.99, 9.56], [-5.99, 9.98, 11.55], [-7.99, 7.99, 11.58], [-7.99, 9.97, 13.53], [-6.01, 7.98, 13.51], [-6.04, 9.95, 15.52], [-7.85, 7.94, 15.58], [-8.11, 10.02, 17.55], [-6.22, 7.94, 18.36], [-2.0, 5.99, 7.6], [-3.99, 3.99, 7.63], [-3.99, 5.99, 9.56], [-2.0, 3.99, 9.56], [-2.0, 5.99, 11.55], [-3.99, 3.99, 11.58], [-3.98, 5.98, 13.54], [-1.99, 3.97, 13.52], [-1.97, 5.9, 15.45], [-3.96, 4.0, 15.63], [-3.92, 6.12, 17.4], [-1.97, 4.09, 17.63], [-5.99, 2.0, 7.6], [-3.99, 7.99, 7.63], [-3.99, 9.98, 9.56], [-2.0, 7.99, 9.56], [-2.0, 9.98, 11.55], [-3.99, 7.99, 11.58], [-3.99, 10.0, 13.56], [-1.98, 8.02, 13.63], [-6.0, 2.35, 15.57], [-4.11, 7.96, 15.42], [-4.2, 9.76, 17.52], [-1.97, 8.15, 17.03], [-9.98, 5.99, 7.6], [-0.0, 0.0, 7.63], [-0.0, 2.0, 9.56], [-9.98, 3.99, 9.56], [-9.99, 5.99, 11.55], [3.99, 7.99, 11.58], [0.0, 2.0, 13.56], [-9.99, 3.99, 13.54], [-9.96, 5.98, 15.52], [3.91, 7.95, 15.49], [-0.01, 1.93, 17.51], [-10.11, 3.99, 17.48], [2.0, 5.99, 7.6], [-0.0, 3.99, 7.63], [-0.0, 5.99, 9.56], [2.0, 3.99, 9.56], [1.99, 5.99, 11.55], [-0.0, 3.99, 11.58], [0.0, 6.0, 13.52], [-9.97, 7.98, 13.54], [2.01, 5.99, 15.49], [0.03, 3.98, 15.52], [-0.01, 6.02, 17.42], [-9.84, 7.98, 17.45], [-2.0, 2.0, 7.6], [-0.0, 7.99, 7.63], [-3.99, 2.0, 9.56], [2.0, 7.99, 9.56], [-2.0, 2.0, 11.55], [-0.0, 7.99, 11.58], [-4.01, 2.02, 13.59], [2.0, 8.01, 13.51], [-2.0, 1.99, 15.58], [0.17, 8.03, 15.54], [-3.97, 2.07, 17.76], [2.0, 7.99, 18.26], [-2.0, 0.79, 30.88], [-4.16, 2.24, 30.78], [-2.47, 5.95, 30.56], [-1.94, 3.54, 29.86], [0.03, 6.22, 29.52], [-2.05, 7.81, 29.23], [2.16, 7.49, 28.81], [0.15, 8.98, 28.41], [-0.54, 1.59, 27.97], [-2.55, 3.04, 27.5], [-1.01, 6.79, 27.28], [-3.1, 8.39, 26.82], [1.48, 7.06, 26.39], [-0.61, 8.68, 25.95], [-0.38, 0.41, 25.69], [-2.38, 1.89, 25.26], [-1.73, 6.46, 24.81], [-3.75, 7.93, 24.38], [0.53, 7.67, 24.14], [-1.59, 9.28, 23.68], [2.99, 7.95, 23.2], [-3.09, 1.58, 22.79], [-1.56, 5.31, 22.55], [-3.56, 6.82, 22.05], [-0.3, 7.4, 21.8], [-2.22, 8.92, 21.2], [1.92, 8.5, 20.82], [-4.09, 2.17, 20.54], [-2.2, 4.79, 20.16], [-1.8, 2.3, 19.24], [0.38, 6.66, 19.54], [-2.06, 7.33, 19.29], [-4.66, 4.79, 30.88], [-6.82, 6.23, 30.78], [-5.13, 9.94, 30.56], [-4.6, 7.53, 29.86], [-6.63, 2.23, 29.52], [-8.71, 3.81, 29.23], [-4.49, 3.5, 28.81], [-6.51, 4.99, 28.41], [-3.2, 5.58, 27.97], [-5.21, 7.03, 27.5], [-7.66, 2.79, 27.28], [-9.75, 4.4, 26.82], [-5.17, 3.07, 26.39], [-7.26, 4.69, 25.95], [-3.04, 4.4, 25.69], [-5.05, 5.89, 25.26], [-4.39, 10.45, 24.81], [-10.42, 3.93, 24.34], [-6.17, 3.68, 24.09], [-8.29, 5.27, 23.66], [-3.68, 3.96, 23.24], [-5.79, 5.6, 22.78], [-4.15, 9.35, 22.57], [-6.2, 10.77, 21.97], [-6.89, 3.4, 21.61], [-8.97, 4.91, 21.22], [-4.67, 4.58, 20.94], [-6.87, 6.13, 20.5], [-4.63, 8.96, 20.18], [-4.46, 6.5, 19.58], [-2.27, 9.92, 18.95], [-8.34, 3.71, 19.18], [-7.33, 8.78, 30.88], [2.5, 6.23, 30.78], [0.19, 1.96, 30.56], [-7.27, 11.52, 29.86], [-9.29, 6.22, 29.52], [0.61, 3.81, 29.23], [-7.15, 7.49, 28.81], [-9.17, 8.98, 28.41], [-5.86, 9.57, 27.97], [-7.87, 11.02, 27.5], [-10.33, 6.79, 27.28], [-0.43, 4.4, 26.82], [-7.83, 7.06, 26.39], [2.05, 4.69, 25.95], [-5.7, 8.4, 25.69], [-7.71, 9.88, 25.26], [0.94, 2.47, 24.81], [-1.09, 3.91, 24.35], [-8.81, 7.68, 24.09], [1.06, 5.28, 23.68], [-6.3, 7.99, 23.22], [-8.4, 9.56, 22.75], [-10.91, 5.34, 22.51], [-0.94, 2.79, 21.91], [-9.58, 7.39, 21.62], [0.43, 4.96, 21.24], [-7.29, 8.54, 20.79], [2.72, 6.14, 20.43], [-11.51, 4.81, 20.09], [-6.71, 10.39, 19.36], [-9.49, 6.22, 19.19], [0.37, 3.83, 19.1]], "largest_force_eV_per_A": 0.024}, "notes_on_the_results": {"warnings": ["The joined cell has rearranged, moving an atom of Pd in Pd₃Sn by 1.3 Å, and another search could end elsewhere."]}, "run_times": ["structure search with the learned potential PET-MAD and D3 (180 atoms): 579 s on 16 vCPUs (AMD EPYC).", "r²SCAN+rVV10 relaxation of a slab in our DFT code, 7 runs (84 to 180 atoms): 44 to 1,034 s each on 16 vCPUs (AMD EPYC, Intel Xeon).", "r²SCAN+rVV10 single point of a slab in our DFT code, 3 runs (180 atoms): 239 to 288 s each on 60 vCPUs (AMD EPYC, Intel Xeon).", "r²SCAN+rVV10 single point of a slab in our DFT code, 4 runs (84 to 96 atoms): 58 to 191 s each on 16 vCPUs (Intel Xeon)."]}